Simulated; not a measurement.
{"formula": "C6H16GeI2P2", "space_group": "P-1", "property": "Bader charges", "method": {"name": "r²SCAN+rVV10, with Bader's analysis of the density", "program": "our DFT code", "known_error": "In our tests on over 100 crystals, our DFT code's and VASP's mean charges of an element differed by 0.01 e in the median, and by about 0.3 e at most, in perchlorates, where our DFT code's match a calculation with all the electrons."}, "notes": ["Sites are numbered by element in the order of the structure's list, and are given only where an element's atoms differ by 0.05 e or more.", "A Bader charge is not an oxidation state: in a salt it's usually smaller, and in an alloy it also counts how the atoms share the space.", "Our own script averages the atoms' charges, and gives any maximum of the density on a bond between two like atoms of a non-metal or metalloid to those atoms.", "The values leave out spin–orbit coupling.", "The remaining notes are on the crystal's structure and ground state.", "In a crystal of molecules, the gap in r²SCAN+rVV10 was typically 35 to 45% narrower than by G₀W₀ in our tests."], "values": {"mean_charges_e": {"Ge": 0.62, "C": -0.69, "P": 1.76, "H": 0.07, "I": -0.58}, "charges_of_unlike_sites_e": {"C1": -0.62, "C2": -0.61, "C3": -0.73, "C4": -0.72, "C5": -0.73, "C6": -0.7, "I1": -0.55, "I2": -0.61}, "mean_basin_volumes_Å3": {"Ge": 25.6, "C": 12.1, "P": 11.5, "H": 6.5, "I": 49.5}}, "structure": {"cell": {"a": 7.548, "b": 7.656, "c": 12.426, "alpha": 74.79, "beta": 81.24, "gamma": 73.4}, "sites": [["Ge", "2i", 0.1971, 0.2819, 0.1698], ["C", "2i", 0.0095, 0.8992, 0.3019], ["C", "2i", 0.1124, 0.9382, 0.6498], ["C", "2i", 0.241, 0.5386, 0.6745], ["C", "2i", 0.2872, 0.7047, 0.8469], ["C", "2i", 0.3381, 0.782, 0.1561], ["C", "2i", 0.3789, 0.8408, 0.3674], ["P", "2i", 0.1239, 0.7149, 0.7514], ["P", "2i", 0.2389, 0.9375, 0.2491], ["H", "2i", 0.0259, 0.7657, 0.3642], ["H", "2i", 0.0509, 0.1147, 0.7692], ["H", "2i", 0.0557, 0.9279, 0.5765], ["H", "2i", 0.1568, 0.5418, 0.6098], ["H", "2i", 0.2532, 0.9546, 0.624], ["H", "2i", 0.2428, 0.828, 0.8825], ["H", "2i", 0.2652, 0.4015, 0.7324], ["H", "2i", 0.2489, 0.8145, 0.0886], ["H", "2i", 0.2953, 0.5797, 0.9148], ["H", "2i", 0.3227, 0.9159, 0.4333], ["H", "2i", 0.3481, 0.6383, 0.2045], ["H", "2i", 0.3737, 0.5671, 0.6371], ["H", "2i", 0.382, 0.6925, 0.3979], ["H", "2i", 0.4226, 0.6995, 0.7996], ["H", "2i", 0.4757, 0.7985, 0.121], ["H", "2i", 0.4802, 0.1447, 0.6581], ["I", "2i", 0.1262, 0.2264, 0.9613], ["I", "2i", 0.2558, 0.3225, 0.4018]], "relaxed_in": "r²SCAN+rVV10", "starting_structure": "a measured one from the Crystallography Open Database"}, "ground_state": {"method": "r²SCAN+rVV10", "program": "our DFT code", "energy_above_hull_meV_per_atom": 24, "magnetic_order": "none"}, "notes_on_the_results": {"notes": ["The basins leave out 2% of the cell, where the density is under 0.001 electrons per bohr³."]}, "run_times": {"this_property": ["Our DFT code, r²SCAN+rVV10 single point with Bader charges (54 atoms, 75 k-points): 53 s on 16 vCPUs (AMD EPYC)."]}}